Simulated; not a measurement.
{"formula": "ZnNiTiO(PO4)2", "space_group": "Pnma", "property": "effective masses", "method": {"name": "r²SCAN+U without spin–orbit coupling or phonons, as the bare bands' conductivity masses, averaged over each edge's carriers at 300 K", "program": "The DFT code and BoltzTraP2 26.3.1"}, "notes": ["A carrier's mass is the harmonic mean over directions.", "The distance to the next band is the least at one k-point, among the states within 0.1 eV of the edge.", "A density-of-states mass is that of one band with both spins which would hold as many carriers.", "The moments are held in their order, which a real crystal may have lost at 300 K. Another order, even of nearly the same energy, can halve or double a heavy mass.", "Values are capped at 50 mₑ. A heavier mass is only rough, and the interpolation's noise can make it far too light.", "These masses can depend strongly on the U, and with the same U two codes differed by a quarter in one of our tests. Real carriers in such a crystal may hop as small polarons, which are left out.", "Coordinates of k are in the reciprocal axes of the conventional cell.", "The remaining notes are on the crystal's structure and ground state.", "In our tests on oxides of divalent Mn or Ni, the gap in r²SCAN with a U was mostly too narrow, by up to 1.8 eV.", "r²SCAN+U can choose the wrong magnetic order, or give one to a crystal that really has none."], "caution": "Some of these results are doubtful; see the notes after them.", "values": {"electron_mass_mₑ": 8.1, "electron_masses_by_direction_mₑ": {"along b": 3.2, "along c": 24, "along a": "over 50"}, "electron_density_of_states_mass_mₑ": 12, "effective_density_of_conduction_states_at_300_K_per_cm3": 9.8e+20, "conduction_bottom_at": "near k = (0.08, 0.37, 0.04)", "distance_to_the_next_conduction_band_of_its_spin_eV": 0.0, "distance_to_the_conduction_bottom_of_the_other_spin_eV": 0.01, "hole_mass_mₑ": 4.1, "hole_masses_by_direction_mₑ": {"along b": 1.5, "along c": 18, "along a": "over 50"}, "hole_density_of_states_mass_mₑ": 5.0, "effective_density_of_valence_states_at_300_K_per_cm3": 2.8e+20, "valence_top_at": "zone-boundary point k = (0.5, 0, 0.5)", "distance_to_the_next_valence_band_of_its_spin_eV": 0.0, "distance_to_the_valence_top_of_the_other_spin_eV": 0.09}, "structure": {"cell": {"a": 14.122, "b": 6.168, "c": 7.504}, "sites": [["Zn", "4c", 0.2094, 0.25, 0.1738], ["Ni", "4a", 0, 0, 0], ["Ti", "4c", 0.112, 0.25, 0.6604], ["P", "4c", 0.3023, 0.25, 0.5924], ["P", "4c", 0.4315, 0.25, 0.1443], ["O", "4c", 0.0092, 0.25, 0.4943], ["O", "4c", 0.046, 0.25, 0.8529], ["O", "4c", 0.2329, 0.25, 0.432], ["O", "4c", 0.2392, 0.25, 0.7603], ["O", "4c", 0.4768, 0.25, 0.3292], ["O", "8d", 0.1367, 0.5583, 0.6227], ["O", "8d", 0.1401, 0.535, 0.0974]], "relaxed_in": "r²SCAN+U (U = 2.4 eV on Ni and 1.4 eV on Ti)", "starting_structure": "a calculated one from the Alexandria database"}, "ground_state": {"method": "r²SCAN+U", "program": "dft", "energy_above_hull_meV_per_atom": 44, "magnetic_order": "ferromagnetic", "kind_of_order_is_decided_in_this_method": false}, "notes_on_the_results": {"notes": ["Electrons, whose edge lies at a point near k = (0.08, 0.37, 0.04): 3.22 mₑ along b, 24.5 along c and 50 along a, with a harmonic mean of 8.08. Their density-of-states mass, that of one band with both spins which would hold as many carriers as all their valleys do, is 11.5 mₑ. At the edge's own wavevector, the next band of its spin lies 0.02 eV higher. Among the states within 0.1 eV of the edge, that vertical distance falls to zero. The other spin's edge lies about 0.01 eV higher.", "Holes, whose edge lies at the zone-boundary point k = (0.5, 0, 0.5): 1.48 mₑ along b, 17.6 along c and 290 along a, with a harmonic mean of 4.08. Their density-of-states mass, that of one band with both spins which would hold as many carriers as all their valleys do, is 5.01 mₑ. Two bands of one spin meet at the edge, to within 5 meV. The other spin's edge lies about 0.09 eV lower.", "The remaining notes are on the crystal's structure and ground state.", "The magnetic order is undecided, since the lowest states are too close to rank with confidence."], "on_the_method": {"known_error": "We have no test on magnets or on bands as narrow as its electrons' and holes', whose masses depend strongly on the functional and the U, and whose real carriers often hop as small polarons."}}, "run_times": {"this_property": ["r²SCAN+U single point with band energies, 10 runs (56 atoms, 60 k-points, spin-polarised): from 48 s (bands at 2 k-points) to 5.1 min (bands at 160 k-points) on 16 vCPUs, summing to 30 min.", "BoltzTraP2, band interpolation and Boltzmann transport (56 atoms, 34 bands, 415 irreducible k-points): 16 s on 4 vCPUs (AMD EPYC).", "Together these used 8.0 vCPU-hours."]}}